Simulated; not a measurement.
{"formula": "KSc2F7", "space_group": "Cmmm", "property": "point defect", "of": {"defect": "Zr on Sc's site"}, "method": {"name": "HSE06 supercell at one k-point, with the atoms held where r²SCAN left them after a search in PBEsol, and corrected for its size", "program": "VASP 6.6.1, with our DFT code for the band gap and the permittivities, and pydefect 0.10.1 for the correction"}, "notes": ["Charges from +1 to −1 were calculated, in a supercell of 60 atoms whose images lie 10.2 Å apart. There, at one mean-value k-point, away from Γ, VASP relaxed eleven defect structures with PBEsol, and then, with r²SCAN, the best at each charge that the defect held. A relaxation stops, often at its first step in the second functional, once it is predicted to gain under 4 meV more in the first or 8 meV in the second, and that gain is counted. One that runs out of steps may have up to 50 meV left. The size correction (after Kumagai and Oba) uses a static permittivity of 7.5 to 11.6 by axis.", "Only the nearest neighbours are listed, so longer bonds may be left out.", "The remaining notes are on the crystal's structure and ground state.", "The gap of a halide in r²SCAN is typically 25 to 35% too narrow, by our tests."], "caution": "Some of these results are doubtful; see the notes after them.", "structure": {"cell": {"a": 6.525, "b": 10.59, "c": 4.043}, "sites": [["K", "2a", 0, 0, 0], ["Sc", "4j", 0, 0.3068, 0.5], ["F", "2c", 0.5, 0, 0.5], ["F", "4i", 0, 0.2968, 0], ["F", "8q", 0.1893, 0.1444, 0.5]], "relaxed_in": "r²SCAN", "starting_structure": "a calculated one from the Materials Project"}, "values": {"host_band_gap_eV": 8.34, "stable_charges": [1, 0], "transition_levels": [{"charges": "+1/0", "above_valence_band_eV": 7.33, "below_conduction_band_eV": 1.02}]}, "ground_state": {"method": "r²SCAN", "program": "our DFT code", "energy_above_hull_meV_per_atom": 0, "magnetic_order": "none"}, "notes_on_the_results": {"notes": ["VASP then ran HSE06 on two of the defect's structures and on the perfect cell, with the atoms held. Those are the states that were stable in r²SCAN or might become so, with any other spin that lay lowest in PBEsol but that neither of the two could hold, and the hybrid hasn't tested any other charge. The valence-band top is the perfect cell's highest level, moved by r²SCAN's step from its k-point to the true top, and the gap of 8.3 eV is HSE06's by our DFT code.", "As the Fermi level rises through the gap, the defect's charge goes from +1 to 0. (+1/0) lies 7.33 eV above the valence-band top and 1.02 eV below the conduction-band bottom. No negative state was found to be stable in the gap.", "Counting from the valence-band top, the study from r²SCAN's energies, in the same gap, has (+1/0) at 7.17 eV.", "At a charge of +1, it has 7 F at 2.02 to 2.10 Å, where Sc had 7 F at 2.02 to 2.12 Å. At a charge of 0, with one unpaired electron and 84% of the atoms' spin on one Zr, it has 7 F at 2.09 to 2.15 Å, where Sc had 7 F at 2.02 to 2.12 Å.", "Where Zr has a partly filled d or f shell, its levels are less sure, since its structures and spins come from semilocal functionals, and a hybrid too can misplace such a shell. At a charge of −1 the extra electrons spread widely from each of the search's usual starting structures that settled in PBEsol, whose conduction band lies too low. So four distorted starting structures were relaxed again at a k-point where that band lies 0.15 eV higher. None gave a settled structure with those electrons localised in the gap. A DX centre isn't ruled out.", "HSE06 often makes so wide a gap too narrow, by a few tenths of an eV or, in the widest, by over 2 eV, so levels may lie further from one edge or both than is given, and one just inside the true gap may be missed."], "on_the_method": {"known_error": "Twenty donors' levels were 0.13 eV from measured ones on average, but the eight deeper than 0.1 eV were 0.3 off and the worst 1.2."}}, "run_times": {"this_property": ["Our DFT code, r²SCAN single point (10 atoms, 72 k-points): 8 s on 4 vCPUs (Intel Xeon).", "Our DFT code, HSE06 single point with band energies (10 atoms, 45 k-points, bands at 3 k-points): 15 s on 16 vCPUs (Intel Xeon).", "Our DFT code, r²SCAN single point with band energies (10 atoms, 175 k-points, bands at 4 k-points): 14 s on 4 vCPUs (Intel Xeon).", "Our DFT code, r²SCAN DFPT Γ-point phonons, permittivity and Born charges with their ground state (10 atoms, 72 k-points, further k-points of its own for the field's response): 17 s on 16 vCPUs (AMD EPYC).", "pydefect, finite-size charge corrections, 12 runs: 1 to 3 s each on 4 vCPUs (AMD EPYC), summing to 23 s.", "Its runs, timed or not, include those on the perfect crystal, and the semilocal search for the defect's structures."]}}